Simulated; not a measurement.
{"material": "amorphous Ge₀.₉Si₀.₁O₂ on Ge", "family": "amorphous insulators on silicon, germanium and other cubic channels", "design": {"channel": "Ge", "host": "Ge", "guest": "Si", "share": 0.1, "nitrogen": 0}, "what": "one periodic stack of amorphous Ge₀.₉Si₀.₁O₂ and Ge(001), with two interfaces", "formula": "Ge130O110Si5", "method": "A stack is periodic, with two abrupt interfaces on Ge(001), and has no native oxide, interlayer, hydrogen or fixed charge. The insulator has just enough extra anions to take the electrons of the faces' cut bonds. The insulator was melted and quenched between the faces by the learned potential PET-MAD, with every mass set to 25 u, under restraints that keep the channel whole, its back bonds free of anions, the anions apart and the film unpolarised. Then r²SCAN relaxed it for up to about eight steps at one k-point, with the channel's inner planes held, and lined up the two sides by the potentials at their atoms. The insulator's edges are medians over 6 cells of the glass alone, which PET-MAD quenched and r²SCAN relaxed. They are from PBE0 with 1/ε∞ of exact exchange, in one snapshot of PET-MAD's zero-point and 300 K vibrations. The channel's edges are HSE06's at r²SCAN's lattice, with the valence edge raised as spin–orbit coupling raises r²SCAN's. The code is our DFT code, but for the channel's lattice and spin–orbit shift and the glass's ε∞, which are VASP's.", "check_against_measurements": {"summary": "This method failed its check, against internal photoemission from one group on 12 channels and photoemission from seven groups on silicon. Between channels, a change in the insulator's conduction edge over the channel's valence edge was 0.68 eV off (root mean square), where 0.5 was allowed and predicting no change gives 0.70. A change of insulator was 0.69 eV off for electrons, against 0.64, and 0.87 for holes, against 0.92. Without silica, both were about twice as far off as predicting no change. Against internal photoemission, the conduction edges of insulators other than silica lay 0.5 eV too low on silicon, on average, and 0.5 eV too high on germanium. Barriers for holes were 0.7 eV too high on average, and Al₂O₃'s and HfO₂'s on silicon 0.9 to 2.3 eV too high. Nine of the alloy channels weren't compared, SiGe among them. The channel's gap, which the barrier for electrons subtracts, is unchecked, as are the density, the permittivity and the bonds.", "properties": {}}, "caveats": ["The potential feels no long-range field, and it sets where the ions near the interface end up, and so the interface's dipole. Melting eight pairs again in r²SCAN moved their mean barriers by up to 0.7 eV, and the standard errors leave that out.", "A stack has a gap if r²SCAN gives it over 0.3 eV at its one k-point. The others are averaged in, and the mean is unsound if they are the majority.", "By our own rule, a cell is partly crystallised if its cations' strongest Bragg peak is over half a perfect crystal's. Glassy ones have 0.15 to 0.4 of it, and some lie between.", "The hybrid's gaps of these glasses can miss those of real films by about 2 eV either way. Silica's is 9.9 eV against a measured 8.9 (Afanas'ev and Stesmans, 2000)."], "this_stack": {"electron_barrier_ev": 0.683, "hole_barrier_ev": 5.961, "r2scan_gap_at_one_k_point_ev": 0.227}, "mean_of_all_stacks": {"electron_barrier_ev": 1.56, "hole_barrier_ev": 5.084, "percent_with_a_gap": 50.0}, "partly_crystallised": false, "strongest_bragg_peak_of_the_cations": 0.166, "mean_atom_of_the_channel_faces": {"bonds_to_insulator_anions": 2.125, "bonds_to_insulator_cations": 0.0, "bonds_along_the_face": 0.0, "share_with_under_four_bonds": 0.0}, "largest_force_left_ev_angstrom": 0.107, "quench_ps": 14.1, "structure_from_learned_potential": {"lattice_angstrom": [[11.361, 0.0, 0.0], [0.0, 11.361, 0.0], [0.0, 0.0, 36.579]], "sites_fractional": [["Ge", 0.0143, 0.035, 0.3925], ["Ge", 0.247, 0.2245, 0.3923], ["Ge", 0.0133, 0.5101, 0.3785], ["Ge", 0.2255, 0.7093, 0.389], ["Ge", 0.5372, 0.0382, 0.4017], ["Ge", 0.7994, 0.3136, 0.3906], ["Ge", 0.5112, 0.5291, 0.3797], ["Ge", 0.7335, 0.735, 0.3785], ["Ge", 0.1409, 0.3678, 0.3499], ["Ge", 0.3862, 0.1136, 0.3525], ["Ge", 0.1243, 0.8782, 0.356], ["Ge", 0.3662, 0.6302, 0.3435], ["Ge", 0.6329, 0.3775, 0.3503], ["Ge", 0.8783, 0.1433, 0.3521], ["Ge", 0.6179, 0.8933, 0.3514], ["Ge", 0.8787, 0.6282, 0.3429], ["Ge", 0.0058, 0.2535, 0.311], ["Ge", 0.2516, 0.9976, 0.3133], ["Ge", 0.0067, 0.7606, 0.3109], ["Ge", 0.2498, 0.496, 0.3088], ["Ge", 0.5011, 0.2491, 0.3129], ["Ge", 0.7528, 0.0084, 0.3129], ["Ge", 0.5024, 0.7598, 0.3105], ["Ge", 0.7493, 0.4994, 0.3088], ["Ge", 0.125, 0.125, 0.2718], ["Ge", 0.375, 0.375, 0.2718], ["Ge", 0.125, 0.625, 0.2718], ["Ge", 0.375, 0.875, 0.2718], ["Ge", 0.625, 0.125, 0.2718], ["Ge", 0.875, 0.375, 0.2718], ["Ge", 0.625, 0.625, 0.2718], ["Ge", 0.875, 0.875, 0.2718], ["Ge", 0.0, 0.0, 0.2329], ["Ge", 0.25, 0.25, 0.2329], ["Ge", 0.0, 0.5, 0.2329], ["Ge", 0.25, 0.75, 0.2329], ["Ge", 0.5, 0.0, 0.2329], ["Ge", 0.75, 0.25, 0.2329], ["Ge", 0.5, 0.5, 0.2329], ["Ge", 0.75, 0.75, 0.2329], ["Ge", 0.125, 0.375, 0.1941], ["Ge", 0.375, 0.125, 0.1941], ["Ge", 0.125, 0.875, 0.1941], ["Ge", 0.375, 0.625, 0.1941], ["Ge", 0.625, 0.375, 0.1941], ["Ge", 0.875, 0.125, 0.1941], ["Ge", 0.625, 0.875, 0.1941], ["Ge", 0.875, 0.625, 0.1941], ["Ge", 0.0, 0.25, 0.1553], ["Ge", 0.25, 0.0, 0.1553], ["Ge", 0.0, 0.75, 0.1553], ["Ge", 0.25, 0.5, 0.1553], ["Ge", 0.5, 0.25, 0.1553], ["Ge", 0.75, 0.0, 0.1553], ["Ge", 0.5, 0.75, 0.1553], ["Ge", 0.75, 0.5, 0.1553], ["Ge", 0.125, 0.125, 0.1165], ["Ge", 0.375, 0.375, 0.1165], ["Ge", 0.125, 0.625, 0.1165], ["Ge", 0.375, 0.875, 0.1165], ["Ge", 0.625, 0.125, 0.1165], ["Ge", 0.875, 0.375, 0.1165], ["Ge", 0.625, 0.625, 0.1165], ["Ge", 0.875, 0.875, 0.1165], ["Ge", 0.0064, 0.9958, 0.0777], ["Ge", 0.2533, 0.2522, 0.0739], ["Ge", 0.9992, 0.5038, 0.0773], ["Ge", 0.2583, 0.7412, 0.076], ["Ge", 0.4946, 0.005, 0.0754], ["Ge", 0.7567, 0.2429, 0.0796], ["Ge", 0.5043, 0.4953, 0.0773], ["Ge", 0.7495, 0.7508, 0.0775], ["Ge", 0.134, 0.3944, 0.0379], ["Ge", 0.3711, 0.1247, 0.0302], ["Ge", 0.1238, 0.8641, 0.0391], ["Ge", 0.3983, 0.6257, 0.0354], ["Ge", 0.6287, 0.3608, 0.0422], ["Ge", 0.8869, 0.1269, 0.041], ["Ge", 0.6412, 0.8918, 0.0408], ["Ge", 0.8735, 0.6275, 0.0382], ["Ge", 0.9903, 0.2767, 0.005], ["Ge", 0.2617, 0.9552, 0.9953], ["Ge", 0.9691, 0.7759, 0.9992], ["Ge", 0.2558, 0.5229, 0.996], ["Ge", 0.5464, 0.2182, 0.9974], ["Ge", 0.7687, 0.01, 0.9983], ["Ge", 0.5129, 0.7824, 0.0001], ["Ge", 0.7653, 0.4753, 0.0051], ["O", 0.5523, 0.0117, 0.8218], ["O", 0.6094, 0.6458, 0.3901], ["O", 0.0129, 0.7517, 0.9529], ["Ge", 0.3, 0.2063, 0.8054], ["O", 0.3353, 0.1475, 0.8476], ["O", 0.6028, 0.8523, 0.7367], ["O", 0.8244, 0.1972, 0.5585], ["Ge", 0.844, 0.9632, 0.9018], ["Ge", 0.5924, 0.001, 0.8686], ["O", 0.3202, 0.2767, 0.4332], ["O", 0.4245, 0.5714, 0.647], ["Ge", 0.1607, 0.0428, 0.5239], ["Ge", 0.9844, 0.9143, 0.7697], ["O", 0.2403, 0.1379, 0.5525], ["Ge", 0.4722, 0.7808, 0.7513], ["O", 0.2136, 0.0884, 0.624], ["O", 0.3965, 0.7439, 0.559], ["O", 0.5297, 0.1168, 0.8945], ["O", 0.6322, 0.5115, 0.6952], ["O", 0.6015, 0.3152, 0.5639], ["O", 0.3146, 0.7352, 0.4292], ["O", 0.5478, 0.2607, 0.8324], ["Ge", 0.7145, 0.671, 0.4583], ["Ge", 0.5418, 0.5516, 0.892], ["Ge", 0.4093, 0.5201, 0.7395], ["O", 0.7446, 0.0114, 0.8672], ["O", 0.0712, 0.4026, 0.7761], ["Ge", 0.4827, 0.7489, 0.517], ["Si", 0.4515, 0.2447, 0.4498], ["Ge", 0.3128, 0.5174, 0.618], ["O", 0.5296, 0.3493, 0.4681], ["O", 0.9538, 0.8696, 0.8832], ["O", 0.8765, 0.5237, 0.7997], ["O", 0.6723, 0.1483, 0.7676], ["O", 0.1538, 0.1646, 0.7966], ["Ge", 0.083, 0.7062, 0.6224], ["O", 0.7462, 0.2839, 0.4347], ["O", 0.8954, 0.2784, 0.7726], ["O", 0.2458, 0.39, 0.6373], ["O", 0.7932, 0.7059, 0.4984], ["O", 0.4059, 0.2061, 0.5987], ["O", 0.7044, 0.4962, 0.9608], ["O", 0.2226, 0.6506, 0.9697], ["O", 0.8462, 0.8673, 0.9975], ["O", 0.5457, 0.8723, 0.8897], ["Si", 0.7745, 0.6222, 0.8062], ["O", 0.1127, 0.607, 0.4032], ["O", 0.215, 0.6337, 0.6096], ["Ge", 0.7404, 0.7813, 0.7364], ["O", 0.0143, 0.2666, 0.6572], ["Ge", 0.5519, 0.1476, 0.799], ["O", 0.0096, 0.6385, 0.8604], ["O", 0.1208, 0.8564, 0.6194], ["O", 0.5617, 0.7238, 0.464], ["Ge", 0.1631, 0.7614, 0.9414], ["Si", 0.6274, 0.7912, 0.9169], ["O", 0.7907, 0.7443, 0.4236], ["Ge", 0.7433, 0.8441, 0.5148], ["O", 0.3995, 0.8866, 0.9953], ["O", 0.8494, 0.8823, 0.7483], ["Ge", 0.3278, 0.8779, 0.5557], ["O", 0.8608, 0.4656, 0.7194], ["O", 0.5497, 0.3, 0.9559], ["O", 0.4157, 0.1658, 0.7752], ["O", 0.6963, 0.0384, 0.4109], ["Ge", 0.5119, 0.4655, 0.6696], ["O", 0.0244, 0.8421, 0.8093], ["O", 0.2099, 0.9055, 0.9513], ["O", 0.2899, 0.3596, 0.8107], ["O", 0.7825, 0.712, 0.6956], ["O", 0.3479, 0.8714, 0.7466], ["O", 0.9596, 0.6673, 0.5949], ["Ge", 0.1503, 0.974, 0.6495], ["O", 0.9394, 0.0929, 0.8964], ["O", 0.4545, 0.6574, 0.7231], ["O", 0.2791, 0.4085, 0.9634], ["O", 0.2029, 0.733, 0.8956], ["Ge", 0.8194, 0.1509, 0.756], ["O", 0.5611, 0.7635, 0.9551], ["O", 0.619, 0.418, 0.8931], ["Ge", 0.7884, 0.0193, 0.4489], ["O", 0.8446, 0.147, 0.7084], ["O", 0.0214, 0.6251, 0.7462], ["Ge", 0.0458, 0.2312, 0.7705], ["Ge", 0.4877, 0.3352, 0.5953], ["O", 0.394, 0.6377, 0.4965], ["O", 0.1934, 0.4832, 0.8937], ["O", 0.8051, 0.5259, 0.6443], ["Ge", 0.4245, 0.648, 0.4494], ["Ge", 0.3207, 0.4435, 0.9186], ["Ge", 0.1014, 0.6226, 0.705], ["O", 0.0186, 0.0898, 0.5206], ["O", 0.4411, 0.9605, 0.4335], ["O", 0.2463, 0.936, 0.6848], ["O", 0.1118, 0.4716, 0.6948], ["Ge", 0.1579, 0.6105, 0.8695], ["O", 0.0873, 0.2039, 0.7253], ["O", 0.3789, 0.983, 0.5856], ["O", 0.7023, 0.5216, 0.4499], ["Ge", 0.1005, 0.393, 0.6534], ["O", 0.4882, 0.4831, 0.7786], ["Ge", 0.2077, 0.4738, 0.7935], ["Ge", 0.3787, 0.0092, 0.4745], ["Ge", 0.4523, 0.2223, 0.8699], ["Ge", 0.9455, 0.4948, 0.7586], ["O", 0.7298, 0.6609, 0.7657], ["Ge", 0.8663, 0.0893, 0.527], ["O", 0.2603, 0.5286, 0.7523], ["O", 0.9122, 0.4173, 0.4032], ["O", 0.8214, 0.4554, 0.5728], ["O", 0.9455, 0.0685, 0.775], ["O", 0.6436, 0.1046, 0.9857], ["O", 0.0327, 0.4558, 0.6155], ["Ge", 0.9517, 0.7749, 0.847], ["O", 0.3948, 0.4526, 0.5819], ["O", 0.5533, 0.3578, 0.6382], ["O", 0.6634, 0.5619, 0.8256], ["O", 0.0189, 0.0257, 0.669], ["O", 0.2264, 0.0295, 0.4801], ["O", 0.807, 0.1238, 0.4841], ["O", 0.027, 0.6775, 0.6664], ["O", 0.7568, 0.3709, 0.5072], ["Si", 0.308, 0.1089, 0.5912], ["O", 0.4293, 0.5511, 0.9251], ["O", 0.4099, 0.8985, 0.5092], ["O", 0.8149, 0.7369, 0.8288], ["O", 0.6415, 0.6648, 0.8966], ["O", 0.2165, 0.7209, 0.71], ["O", 0.4215, 0.4142, 0.7055], ["O", 0.2057, 0.5912, 0.8235], ["O", 0.3798, 0.3234, 0.8963], ["O", 0.7541, 0.8511, 0.9227], ["O", 0.0189, 0.218, 0.9606], ["Si", 0.2284, 0.8586, 0.722], ["Ge", 0.9001, 0.5271, 0.6071], ["O", 0.1084, 0.9061, 0.7418], ["Ge", 0.9899, 0.1599, 0.6904], ["O", 0.8788, 0.377, 0.9918], ["O", 0.8308, 0.0435, 0.952], ["O", 0.4405, 0.1468, 0.4829], ["O", 0.4852, 0.7312, 0.7966], ["O", 0.1279, 0.1329, 0.4083], ["Ge", 0.8984, 0.1756, 0.9339], ["Ge", 0.6815, 0.3785, 0.4666], ["O", 0.5242, 0.1897, 0.4156], ["O", 0.7075, 0.9128, 0.4733], ["O", 0.4429, 0.5201, 0.4242], ["O", 0.9309, 0.9887, 0.4317], ["Ge", 0.7762, 0.5583, 0.6897], ["O", 0.4486, 0.5614, 0.8533], ["O", 0.7934, 0.2819, 0.9233], ["Ge", 0.5185, 0.5884, 0.8121], ["Ge", 0.7503, 0.334, 0.5533], ["Ge", 0.6724, 0.3678, 0.9351], ["O", 0.8262, 0.9433, 0.5407], ["O", 0.6142, 0.7966, 0.5371], ["O", 0.182, 0.8994, 0.5427]]}, "structure_after_r2scan": {"lattice_angstrom": [[11.361, 0.0, 0.0], [0.0, 11.361, 0.0], [0.0, 0.0, 36.579]], "sites_fractional": [["Ge", 0.0078, 0.0305, 0.3921], ["Ge", 0.2379, 0.2202, 0.3915], ["Ge", 0.0063, 0.5042, 0.3788], ["Ge", 0.2179, 0.7022, 0.3889], ["Ge", 0.5228, 0.0275, 0.3979], ["Ge", 0.7952, 0.3077, 0.39], ["Ge", 0.5084, 0.5254, 0.3784], ["Ge", 0.7305, 0.7271, 0.3784], ["Ge", 0.136, 0.366, 0.3502], ["Ge", 0.3788, 0.1127, 0.352], ["Ge", 0.1197, 0.8739, 0.3569], ["Ge", 0.3622, 0.6277, 0.3435], ["Ge", 0.6298, 0.3741, 0.3506], ["Ge", 0.8755, 0.1399, 0.3519], ["Ge", 0.6183, 0.8867, 0.352], ["Ge", 0.8756, 0.6233, 0.3427], ["Ge", 0.0035, 0.2511, 0.3106], ["Ge", 0.2474, 0.9945, 0.3128], ["Ge", 0.004, 0.7572, 0.3106], ["Ge", 0.2465, 0.4931, 0.3084], ["Ge", 0.4976, 0.2466, 0.3123], ["Ge", 0.7502, 0.005, 0.3124], ["Ge", 0.5006, 0.7573, 0.3104], ["Ge", 0.7459, 0.4961, 0.3083], ["Ge", 0.125, 0.125, 0.2718], ["Ge", 0.375, 0.375, 0.2718], ["Ge", 0.125, 0.625, 0.2718], ["Ge", 0.375, 0.875, 0.2718], ["Ge", 0.625, 0.125, 0.2718], ["Ge", 0.875, 0.375, 0.2718], ["Ge", 0.625, 0.625, 0.2718], ["Ge", 0.875, 0.875, 0.2718], ["Ge", 0.0, 0.0, 0.2329], ["Ge", 0.25, 0.25, 0.2329], ["Ge", 0.0, 0.5, 0.2329], ["Ge", 0.25, 0.75, 0.2329], ["Ge", 0.5, 0.0, 0.2329], ["Ge", 0.75, 0.25, 0.2329], ["Ge", 0.5, 0.5, 0.2329], ["Ge", 0.75, 0.75, 0.2329], ["Ge", 0.125, 0.375, 0.1941], ["Ge", 0.375, 0.125, 0.1941], ["Ge", 0.125, 0.875, 0.1941], ["Ge", 0.375, 0.625, 0.1941], ["Ge", 0.625, 0.375, 0.1941], ["Ge", 0.875, 0.125, 0.1941], ["Ge", 0.625, 0.875, 0.1941], ["Ge", 0.875, 0.625, 0.1941], ["Ge", 0.0, 0.25, 0.1553], ["Ge", 0.25, 0.0, 0.1553], ["Ge", 0.0, 0.75, 0.1553], ["Ge", 0.25, 0.5, 0.1553], ["Ge", 0.5, 0.25, 0.1553], ["Ge", 0.75, 0.0, 0.1553], ["Ge", 0.5, 0.75, 0.1553], ["Ge", 0.75, 0.5, 0.1553], ["Ge", 0.125, 0.125, 0.1165], ["Ge", 0.375, 0.375, 0.1165], ["Ge", 0.125, 0.625, 0.1165], ["Ge", 0.375, 0.875, 0.1165], ["Ge", 0.625, 0.125, 0.1165], ["Ge", 0.875, 0.375, 0.1165], ["Ge", 0.625, 0.625, 0.1165], ["Ge", 0.875, 0.875, 0.1165], ["Ge", 0.0067, 0.9958, 0.0781], ["Ge", 0.2517, 0.2518, 0.0744], ["Ge", 0.9967, 0.5037, 0.0779], ["Ge", 0.2569, 0.7417, 0.0768], ["Ge", 0.493, 0.0051, 0.0758], ["Ge", 0.7551, 0.2448, 0.08], ["Ge", 0.5025, 0.4965, 0.0784], ["Ge", 0.7489, 0.7512, 0.0779], ["Ge", 0.1278, 0.3908, 0.0384], ["Ge", 0.3676, 0.1237, 0.0304], ["Ge", 0.1243, 0.8628, 0.0392], ["Ge", 0.3941, 0.6243, 0.0366], ["Ge", 0.6253, 0.3638, 0.0431], ["Ge", 0.8835, 0.1249, 0.0417], ["Ge", 0.636, 0.8889, 0.0411], ["Ge", 0.8707, 0.6265, 0.0383], ["Ge", 0.9828, 0.2749, 0.0058], ["Ge", 0.2657, 0.9494, 0.9961], ["Ge", 0.9678, 0.775, 0.0005], ["Ge", 0.2486, 0.523, 0.999], ["Ge", 0.5408, 0.2201, 0.0004], ["Ge", 0.7629, 0.0085, 0.0009], ["Ge", 0.5078, 0.7766, 0.0023], ["Ge", 0.761, 0.4749, 0.0058], ["O", 0.5337, 0.9997, 0.8279], ["O", 0.6039, 0.6421, 0.3919], ["O", 0.0076, 0.7499, 0.9536], ["Ge", 0.2866, 0.1954, 0.8084], ["O", 0.3161, 0.1434, 0.8517], ["O", 0.5907, 0.8327, 0.7364], ["O", 0.806, 0.1802, 0.558], ["Ge", 0.8332, 0.9605, 0.9036], ["Ge", 0.5756, 0.9952, 0.875], ["O", 0.3097, 0.2682, 0.4333], ["O", 0.4079, 0.5499, 0.6482], ["Ge", 0.1419, 0.0239, 0.521], ["Ge", 0.9693, 0.891, 0.7693], ["O", 0.2193, 0.1183, 0.5508], ["Ge", 0.4593, 0.7622, 0.7504], ["O", 0.1944, 0.0705, 0.6228], ["O", 0.3811, 0.7285, 0.5567], ["O", 0.509, 0.1121, 0.8992], ["O", 0.616, 0.4791, 0.6953], ["O", 0.5839, 0.2981, 0.5645], ["O", 0.3045, 0.7224, 0.4302], ["O", 0.532, 0.2497, 0.8358], ["Ge", 0.702, 0.6574, 0.4564], ["Ge", 0.5273, 0.5461, 0.8934], ["Ge", 0.3953, 0.5027, 0.7405], ["O", 0.7262, 0.0122, 0.8717], ["O", 0.0583, 0.3941, 0.7763], ["Ge", 0.47, 0.7332, 0.5148], ["Si", 0.4389, 0.2307, 0.4497], ["Ge", 0.2958, 0.4996, 0.6185], ["O", 0.5188, 0.332, 0.4694], ["O", 0.9407, 0.874, 0.8801], ["O", 0.8697, 0.5164, 0.8017], ["O", 0.6617, 0.1304, 0.773], ["O", 0.1403, 0.1559, 0.7982], ["Ge", 0.0641, 0.6889, 0.6223], ["O", 0.7407, 0.2725, 0.4343], ["O", 0.8855, 0.257, 0.7771], ["O", 0.2304, 0.3728, 0.639], ["O", 0.7743, 0.6908, 0.4982], ["O", 0.3837, 0.187, 0.5972], ["O", 0.6992, 0.4937, 0.9612], ["O", 0.2176, 0.6499, 0.9716], ["O", 0.8474, 0.8686, 0.999], ["O", 0.5321, 0.8709, 0.8988], ["Si", 0.7616, 0.6094, 0.8078], ["O", 0.1051, 0.6014, 0.4037], ["O", 0.1992, 0.618, 0.6119], ["Ge", 0.727, 0.7595, 0.7354], ["O", 0.9947, 0.2527, 0.6601], ["Ge", 0.539, 0.1328, 0.8037], ["O", 0.9921, 0.6321, 0.865], ["O", 0.0959, 0.8399, 0.6198], ["O", 0.5494, 0.711, 0.4633], ["Ge", 0.1583, 0.7604, 0.9432], ["Si", 0.6222, 0.7813, 0.9204], ["O", 0.7877, 0.7298, 0.4241], ["Ge", 0.7268, 0.8313, 0.5125], ["O", 0.4019, 0.8807, 0.9888], ["O", 0.8411, 0.8568, 0.7444], ["Ge", 0.3114, 0.861, 0.5517], ["O", 0.843, 0.4464, 0.7225], ["O", 0.5386, 0.3006, 0.9582], ["O", 0.4032, 0.1503, 0.7793], ["O", 0.6848, 0.0297, 0.4093], ["Ge", 0.4915, 0.4399, 0.6702], ["O", 0.0074, 0.8151, 0.8083], ["O", 0.2028, 0.9052, 0.9525], ["O", 0.2765, 0.35, 0.8115], ["O", 0.76, 0.6843, 0.695], ["O", 0.3359, 0.8529, 0.7448], ["O", 0.9413, 0.6457, 0.5957], ["Ge", 0.1316, 0.9582, 0.6489], ["O", 0.9279, 0.0903, 0.8973], ["O", 0.4444, 0.6371, 0.7228], ["O", 0.2696, 0.4068, 0.9662], ["O", 0.1938, 0.7278, 0.8969], ["Ge", 0.8089, 0.1302, 0.7604], ["O", 0.5736, 0.7412, 0.9599], ["O", 0.6051, 0.4138, 0.8951], ["Ge", 0.7762, 0.0122, 0.4467], ["O", 0.831, 0.1317, 0.7124], ["O", 0.0052, 0.6145, 0.7453], ["Ge", 0.037, 0.2275, 0.7718], ["Ge", 0.4671, 0.3144, 0.5945], ["O", 0.3857, 0.6174, 0.4954], ["O", 0.1763, 0.4777, 0.897], ["O", 0.7967, 0.4956, 0.646], ["Ge", 0.4144, 0.6314, 0.448], ["Ge", 0.3061, 0.4413, 0.9215], ["Ge", 0.0866, 0.6073, 0.7044], ["O", 0.0005, 0.0741, 0.5206], ["O", 0.4252, 0.9475, 0.4305], ["O", 0.2286, 0.9188, 0.6839], ["O", 0.0965, 0.4558, 0.6956], ["Ge", 0.1413, 0.6048, 0.8729], ["O", 0.0731, 0.188, 0.7273], ["O", 0.3568, 0.9629, 0.5838], ["O", 0.6885, 0.5075, 0.4494], ["Ge", 0.0846, 0.3753, 0.6543], ["O", 0.4757, 0.4655, 0.7793], ["Ge", 0.1946, 0.466, 0.7959], ["Ge", 0.362, 0.9942, 0.471], ["Ge", 0.4355, 0.2168, 0.8736], ["Ge", 0.931, 0.4868, 0.7597], ["O", 0.7192, 0.6446, 0.7667], ["Ge", 0.8477, 0.073, 0.5256], ["O", 0.2482, 0.5212, 0.7549], ["O", 0.9039, 0.4137, 0.404], ["O", 0.8017, 0.4342, 0.5741], ["O", 0.9266, 0.04, 0.7776], ["O", 0.6418, 0.1104, 0.9888], ["O", 0.0192, 0.4357, 0.6156], ["Ge", 0.9342, 0.7649, 0.8486], ["O", 0.3756, 0.4346, 0.5824], ["O", 0.5262, 0.3306, 0.6388], ["O", 0.6512, 0.5438, 0.8256], ["O", 0.0041, 0.0112, 0.6708], ["O", 0.2086, 0.0109, 0.4779], ["O", 0.7866, 0.1128, 0.484], ["O", 0.009, 0.6604, 0.6666], ["O", 0.739, 0.3613, 0.5074], ["Si", 0.2871, 0.0884, 0.5889], ["O", 0.4132, 0.5517, 0.9256], ["O", 0.392, 0.8827, 0.5064], ["O", 0.7965, 0.724, 0.831], ["O", 0.6241, 0.6624, 0.8952], ["O", 0.2032, 0.7036, 0.709], ["O", 0.4018, 0.3948, 0.7071], ["O", 0.1842, 0.5811, 0.8261], ["O", 0.3649, 0.3237, 0.8977], ["O", 0.7517, 0.838, 0.9223], ["O", 0.0077, 0.215, 0.961], ["Si", 0.2143, 0.8415, 0.7211], ["Ge", 0.8848, 0.504, 0.6072], ["O", 0.0969, 0.8875, 0.7425], ["Ge", 0.9734, 0.1437, 0.6929], ["O", 0.8694, 0.3719, 0.9925], ["O", 0.8179, 0.0381, 0.9523], ["O", 0.4214, 0.1309, 0.4823], ["O", 0.4714, 0.7135, 0.7958], ["O", 0.1198, 0.1293, 0.4082], ["Ge", 0.8862, 0.1722, 0.935], ["Ge", 0.6693, 0.3638, 0.4652], ["O", 0.5143, 0.1761, 0.4165], ["O", 0.6986, 0.9013, 0.471], ["O", 0.4379, 0.5056, 0.4227], ["O", 0.9222, 0.9874, 0.4319], ["Ge", 0.7585, 0.5309, 0.6903], ["O", 0.436, 0.5507, 0.8538], ["O", 0.7795, 0.2762, 0.9236], ["Ge", 0.5063, 0.5718, 0.8125], ["Ge", 0.7321, 0.3157, 0.5521], ["Ge", 0.6621, 0.3645, 0.9371], ["O", 0.8091, 0.9282, 0.5399], ["O", 0.5967, 0.7899, 0.5356], ["O", 0.1634, 0.8816, 0.5409]]}, "definitions": "The barrier for holes is the channel's valence edge less the insulator's, and that for electrons is the insulator's conduction edge less the channel's. By our own rule, the glass's valence edge passes over one filled level for every 20 anions, which in oxides usually puts it 0.2 to 0.7 eV under the highest, and with nitrogen can put it further. Its conduction edge passes over up to as many empty levels that are spread over fewer than ten atoms.", "run_times": ["r²SCAN and HSE06 on the channel's crystal in our DFT code (8 atoms): 44 s on 16 vCPUs (Intel Xeon).", "melt, quench and vibrations of the glass with PET-MAD, 6 runs (114 atoms): 1,705 to 5,040 s each on 4 vCPUs (AMD EPYC, Intel Xeon).", "r²SCAN relaxation of the glass in our DFT code, 6 runs (114 atoms): 172 to 354 s each on 16 vCPUs (AMD EPYC, Intel Xeon).", "levels of the glass in our DFT code, once with HSE06 and twice with dielectric-dependent PBE0, 6 runs (114 atoms): 438 to 730 s each on 16 vCPUs (AMD EPYC, Intel Xeon).", "melt and quench of the insulator on the channel with PET-MAD, 10 runs (245 atoms): 631 to 1,643 s each on 16 vCPUs (AMD EPYC, Intel Xeon).", "r²SCAN relaxation of the stack in our DFT code, 10 runs (245 atoms): 333 to 1,395 s each on 16 vCPUs (AMD EPYC, Intel Xeon)."]}